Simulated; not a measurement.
{"material": "amorphous SiO₂/largely crystalline HfO₂ with an oxide layer of 75% Po and 25% Ga", "family": "dipole layers between amorphous silica and largely crystalline hafnia", "design": {"dopant": "Po", "codopant": "Ga", "share": 25}, "added_cations_1e14_per_cm2": {"Ga": 1.81, "Po": 5.44}, "method": "Learned potentials made this structure. NEP89 quenched the two films, and PET-MAD relaxed them, and then, with every mass set to 25 u, melted the middle of the stack at 5000 K, held it at 3200 K for 4.5 ps, cooled it to 1400 K in 9 ps and then to 100 K, and relaxed it. r²SCAN at 500 eV (PAW, Γ point, dipole correction) then relaxed it for up to 12 steps, towards 0.12 eV/Å. Atoms tagged 0 stayed where the potentials put them, and those tagged 2 moved as one body. The undoped stacks' and crystalline oxides' values were calculated beforehand in the DFT code, with the same PAW files. A threshold shift is the vacuum step of a blank, which is the same stack with a layer of HfO₂, less this stack's.", "check_against_measurements": "This method missed its check: for six elements, differences between mean shifts were 0.32 V off, where 0.25 was allowed and predicting no change gives 0.44. That supports a large change's direction, and not its size. The other quantities are unchecked. No measured shift was compared for Ga. No measured shift was compared for Po.", "limits": "There is no silicon channel, gate metal or fixed charge, and the layer was put at the interface by hand. The potentials have no explicit long-range electrostatics. PET-MAD's energies favour large dipoles more than r²SCAN's do, so it probably exaggerates differences between layers. The slab's free faces can set its gap. The melt's height is fixed by an assumed volume for each oxide, which the added thickness mostly repeats.", "note": "This is one small glass. Its step scatters from glass to glass by 0.6 to 1.2 V, depending on the layer, so only the mean of many is a prediction. A state's shares are as the DFT code divides it among the atoms, and another division would give other shares.", "zero_of_the_shifts": "The blank only adds HfO₂ to HfO₂, which should shift nothing, yet its vacuum step lies 0.26 ± 0.05 V from that of the stack with no layer, for an unknown cause. So the zero of these shifts is unsure by about that much, and those from the blank were mostly more negative than the measured ones.", "threshold_shift_of_all_cells_V": {"mean": -0.705, "standard_error": 0.066, "cells": 123, "mean_from_the_stack_with_no_layer": -0.446}, "r2SCAN": {"vacuum_step_hafnia_less_silica_eV": -0.138, "slab_gap_eV": 2.919, "highest_filled_state_shares": {"Si": 0.0, "O": 0.91, "Hf": 0.04, "Po": 0.05, "Ga": 0.0}, "lowest_empty_state_shares": {"Si": 0.02, "O": 0.48, "Hf": 0.03, "Po": 0.46, "Ga": 0.0}, "threshold_shift_V": -1.39, "largest_force_left_eV_per_angstrom": 0.138, "dopants": {"Ga": {"effective_coordination_number": 4.77, "oxygen_bond_angstrom": 1.926, "share_of_its_oxygens_on_Si": 0.3, "share_of_its_oxygens_on_Hf": 0.6}, "Po": {"effective_coordination_number": 3.81, "oxygen_bond_angstrom": 2.088, "share_of_its_oxygens_on_Si": 0.45, "share_of_its_oxygens_on_Hf": 0.59}}, "Si_O_Si_bridges": 39, "oxygens_on_one_Si": 19, "O_O_bonds": 0}, "structure_from_the_learned_potentials": {"cell_angstrom": [10.5, 10.5, 29.0], "elements": "Si O O O O O O O O O Si O Si O O Si Si Si O O O O Si O O O O O Si O O Si O O O Si Si O O O O O O O O Si O Si O O Si Si Si O Si Si Si Si O O Si O O Si O O O Si O O Si O O O Hf Hf Hf O O Hf Hf O O O O Hf O O O Hf O O Hf O O O Hf O O Hf Hf Hf O Hf O O O O Hf O Hf O O O Hf Hf O O O O Hf O Hf O Hf O O O O Hf O O O O O O O Hf O O O O Hf Hf Po Ga O Po O Po Po O O O O O Ga O O O O Po Po O O O O", "tags": "10111111100010110000100100100100111111000100100010111111100011001100011121121111111122221112121212122121122122222111212221212212122211211121122211111111111111111111111", "positions_angstrom": [[10.195, 1.403, 10.568], [1.604, 3.578, 8.461], [0.521, 0.22, 9.837], [2.912, 3.535, 10.805], [7.495, 5.644, 11.907], [8.076, 9.649, 9.597], [1.715, 7.008, 12.489], [8.931, 1.625, 9.567], [5.49, 9.324, 10.342], [5.848, 6.997, 8.824], [1.526, 3.075, 6.928], [8.261, 9.441, 5.197], [0.25, 2.448, 15.303], [1.726, 1.472, 6.862], [9.817, 6.862, 11.727], [0.835, 6.833, 11.112], [8.939, 3.014, 5.843], [4.393, 4.19, 6.87], [9.164, 0.213, 7.32], [5.529, 4.785, 5.811], [3.128, 2.66, 13.288], [5.599, 0.946, 6.025], [9.341, 0.075, 5.702], [0.434, 4.067, 14.881], [7.541, 5.536, 7.381], [2.897, 3.779, 6.264], [2.429, 5.936, 15.046], [0.413, 10.182, 5.44], [8.28, 0.438, 8.64], [3.523, 5.201, 12.836], [4.138, 5.215, 8.103], [7.196, 8.347, 5.829], [1.133, 5.422, 10.361], [7.532, 8.236, 11.644], [0.928, 8.096, 10.078], [10.267, 9.832, 19.09], [1.428, 9.479, 9.347], [6.739, 8.496, 17.454], [1.435, 9.415, 7.68], [3.192, 10.084, 5.792], [8.231, 4.339, 5.14], [1.069, 0.981, 14.69], [5.116, 2.912, 7.566], [6.744, 0.899, 8.355], [8.361, 6.68, 9.59], [7.1, 5.345, 5.821], [7.702, 2.66, 6.866], [7.386, 6.855, 8.325], [2.878, 9.88, 9.952], [7.171, 6.848, 5.141], [1.522, 3.859, 10.056], [4.554, 6.213, 9.31], [3.704, 3.734, 12.21], [7.957, 3.055, 12.307], [4.222, 9.171, 9.379], [8.273, 6.88, 11.209], [7.012, 9.575, 10.863], [1.708, 10.411, 6.424], [7.702, 8.119, 7.358], [9.097, 1.572, 5.051], [4.385, 8.846, 14.825], [4.764, 2.201, 16.035], [4.488, 10.1, 8.021], [6.295, 1.896, 7.164], [3.646, 7.596, 9.351], [1.025, 8.471, 15.021], [5.653, 8.899, 5.847], [4.717, 10.113, 6.412], [10.487, 3.394, 6.354], [3.864, 7.685, 13.824], [2.854, 6.45, 13.574], [4.935, 5.383, 10.611], [4.638, 5.971, 23.949], [9.354, 4.699, 19.243], [7.718, 9.549, 15.445], [6.077, 9.474, 22.422], [2.295, 0.705, 19.742], [2.075, 7.245, 18.083], [8.188, 0.391, 16.811], [7.337, 1.01, 19.73], [3.068, 7.384, 19.962], [6.218, 2.634, 20.351], [5.788, 0.892, 18.329], [6.485, 5.862, 20.423], [2.196, 5.973, 23.898], [0.826, 2.473, 22.417], [9.888, 9.473, 23.948], [4.962, 0.724, 22.131], [1.196, 6.109, 20.268], [1.982, 4.629, 16.506], [10.41, 8.665, 17.922], [10.211, 7.723, 22.134], [3.3, 1.622, 14.907], [4.963, 7.722, 22.135], [3.537, 4.059, 17.7], [10.212, 4.224, 22.133], [10.438, 6.372, 18.733], [2.196, 2.474, 23.89], [7.133, 0.789, 14.468], [8.742, 4.222, 23.526], [6.079, 2.473, 22.427], [7.478, 4.158, 19.823], [9.888, 5.973, 23.948], [7.03, 7.61, 19.628], [3.775, 5.604, 20.181], [4.962, 4.222, 22.134], [2.238, 0.721, 21.935], [7.827, 2.684, 18.243], [0.827, 5.974, 22.422], [2.196, 9.477, 23.895], [3.49, 4.221, 23.523], [7.447, 2.476, 23.904], [7.49, 4.219, 21.942], [4.895, 7.623, 19.034], [2.62, 4.107, 19.742], [10.077, 2.797, 18.849], [7.49, 0.728, 21.942], [3.585, 2.306, 19.608], [7.489, 7.723, 21.941], [4.637, 9.472, 23.946], [3.49, 0.721, 23.52], [1.12, 2.53, 20.269], [6.076, 5.972, 22.424], [8.327, 7.482, 15.654], [3.491, 7.721, 23.524], [7.447, 9.476, 23.895], [1.878, 2.642, 16.025], [2.24, 4.225, 21.936], [3.458, 9.501, 19.864], [8.741, 7.722, 23.525], [9.89, 2.472, 23.946], [10.211, 0.722, 22.13], [6.286, 9.549, 20.144], [8.844, 2.394, 20.347], [4.637, 2.47, 23.949], [0.129, 5.959, 16.655], [0.862, 9.496, 20.271], [4.902, 9.549, 18.369], [7.447, 5.974, 23.897], [9.32, 2.091, 14.483], [8.962, 7.341, 19.518], [2.239, 7.723, 21.94], [0.827, 9.473, 22.421], [8.742, 0.722, 23.525], [1.799, 8.954, 16.873], [4.363, 2.141, 17.852], [8.785, 10.138, 19.497], [9.648, 5.845, 14.881], [5.268, 3.278, 12.175], [6.743, 3.95, 10.985], [6.609, 6.555, 16.415], [9.834, 0.857, 12.073], [9.201, 9.581, 14.054], [4.01, 8.595, 16.434], [3.277, 0.452, 17.816], [7.149, 5.833, 18.154], [8.097, 1.328, 12.924], [0.535, 0.711, 18.544], [1.097, 4.312, 18.333], [7.049, 0.378, 11.746], [9.925, 2.522, 16.757], [0.546, 9.88, 13.462], [7.784, 2.249, 16.047], [5.983, 8.799, 14.787], [0.427, 2.836, 10.677], [3.626, 10.217, 14.424], [8.004, 4.917, 15.586]]}, "structure_after_r2SCAN": {"cell_angstrom": [10.5, 10.5, 29.0], "elements": "Si O O O O O O O O O Si O Si O O Si Si Si O O O O Si O O O O O Si O O Si O O O Si Si O O O O O O O O Si O Si O O Si Si Si O Si Si Si Si O O Si O O Si O O O Si O O Si O O O Hf Hf Hf O O Hf Hf O O O O Hf O O O Hf O O Hf O O O Hf O O Hf Hf Hf O Hf O O O O Hf O Hf O O O Hf Hf O O O O Hf O Hf O Hf O O O O Hf O O O O O O O Hf O O O O Hf Hf Po Ga O Po O Po Po O O O O O Ga O O O O Po Po O O O O", "tags": "10111111100010110000100100100100111111000100100010111111100011001100011121121111111122221112121212122121122122222111212221212212122211211121122211111111111111111111111", "positions_angstrom": [[10.133, 1.459, 10.531], [1.604, 3.578, 8.461], [0.485, 0.256, 9.847], [2.806, 3.726, 10.813], [7.39, 5.704, 11.896], [8.062, 9.654, 9.597], [1.639, 6.964, 12.324], [8.915, 1.671, 9.49], [5.432, 9.285, 10.313], [5.848, 6.997, 8.824], [1.526, 3.075, 6.928], [8.261, 9.441, 5.197], [-0.185, 2.645, 15.12], [1.726, 1.472, 6.862], [9.723, 6.947, 11.718], [0.701, 6.859, 11.014], [8.939, 3.014, 5.843], [4.393, 4.19, 6.87], [9.164, 0.213, 7.32], [5.529, 4.785, 5.811], [2.905, 2.702, 13.221], [5.599, 0.946, 6.025], [9.341, 0.075, 5.702], [-0.021, 4.261, 14.638], [7.541, 5.536, 7.381], [2.897, 3.779, 6.264], [2.089, 6.101, 14.942], [0.413, 10.182, 5.44], [8.28, 0.438, 8.64], [3.492, 5.232, 12.968], [4.138, 5.215, 8.103], [7.196, 8.347, 5.829], [0.91, 5.463, 10.218], [7.455, 8.285, 11.632], [0.83, 8.136, 10.014], [9.724, 10.046, 18.838], [1.382, 9.516, 9.337], [6.275, 8.749, 17.244], [1.435, 9.415, 7.68], [3.192, 10.084, 5.792], [8.231, 4.339, 5.14], [0.648, 1.116, 14.6], [5.116, 2.912, 7.566], [6.744, 0.899, 8.355], [8.341, 6.684, 9.595], [7.1, 5.345, 5.821], [7.702, 2.66, 6.866], [7.386, 6.855, 8.325], [2.833, 9.894, 9.955], [7.171, 6.848, 5.141], [1.424, 3.923, 10.029], [4.501, 6.273, 9.272], [3.578, 3.799, 12.239], [7.85, 3.11, 12.051], [4.163, 9.19, 9.353], [8.181, 6.926, 11.2], [6.938, 9.604, 10.82], [1.708, 10.411, 6.424], [7.702, 8.119, 7.358], [9.097, 1.572, 5.051], [3.977, 9.034, 14.687], [4.407, 2.421, 15.879], [4.488, 10.1, 8.021], [6.295, 1.896, 7.164], [3.588, 7.638, 9.212], [0.661, 8.57, 14.894], [5.653, 8.899, 5.847], [4.717, 10.113, 6.412], [10.487, 3.394, 6.354], [3.613, 7.79, 13.73], [2.677, 6.503, 13.504], [4.793, 5.535, 10.642], [4.076, 6.196, 23.713], [8.828, 4.918, 19.041], [7.315, 9.772, 15.32], [5.515, 9.7, 22.186], [1.732, 0.936, 19.511], [1.561, 7.417, 17.864], [7.761, 0.649, 16.666], [6.818, 1.221, 19.531], [2.556, 7.596, 19.759], [5.68, 2.868, 20.099], [5.282, 1.111, 18.118], [5.954, 6.098, 20.187], [1.634, 6.198, 23.662], [0.264, 2.699, 22.181], [9.327, 9.698, 23.713], [4.4, 0.949, 21.895], [0.668, 6.342, 20.046], [1.499, 4.822, 16.344], [9.899, 8.922, 17.631], [9.649, 7.949, 21.898], [2.894, 1.736, 14.89], [4.401, 7.947, 21.9], [3.06, 4.231, 17.524], [9.65, 4.449, 21.897], [9.907, 6.563, 18.519], [1.634, 2.699, 23.654], [6.726, 0.967, 14.299], [8.18, 4.447, 23.29], [5.518, 2.698, 22.191], [6.929, 4.395, 19.594], [9.327, 6.198, 23.713], [6.541, 7.848, 19.447], [3.253, 5.823, 19.954], [4.4, 4.447, 21.899], [1.676, 0.946, 21.699], [7.299, 2.948, 18.001], [0.266, 6.199, 22.187], [1.634, 9.702, 23.66], [2.928, 4.446, 23.287], [6.885, 2.701, 23.669], [6.928, 4.444, 21.706], [4.401, 7.854, 18.813], [2.102, 4.312, 19.578], [9.553, 3.038, 18.638], [6.928, 0.954, 21.706], [3.048, 2.491, 19.436], [6.927, 7.948, 21.705], [4.075, 9.697, 23.71], [2.928, 0.946, 23.285], [0.579, 2.74, 20.039], [5.514, 6.197, 22.189], [7.863, 7.666, 15.475], [2.929, 7.947, 23.288], [6.885, 9.702, 23.66], [1.433, 2.862, 15.834], [1.678, 4.45, 21.701], [2.877, 9.724, 19.522], [8.18, 7.948, 23.289], [9.328, 2.697, 23.71], [9.649, 0.948, 21.895], [5.742, 9.78, 19.925], [8.31, 2.597, 20.109], [4.076, 2.696, 23.713], [-0.38, 6.124, 16.445], [0.314, 9.71, 20.019], [4.4, 9.775, 18.134], [6.885, 6.199, 23.662], [8.907, 2.233, 14.323], [8.475, 7.579, 19.301], [1.678, 7.948, 21.704], [0.265, 9.698, 22.185], [8.181, 0.948, 23.29], [1.327, 9.126, 16.726], [3.889, 2.394, 17.7], [8.242, 10.321, 19.27], [9.137, 5.985, 14.693], [5.137, 3.329, 12.128], [6.549, 4.08, 10.926], [6.122, 6.842, 16.224], [9.673, 0.942, 12.005], [8.854, 9.776, 13.966], [3.582, 8.8, 16.282], [2.76, 0.741, 17.478], [6.691, 6.082, 17.921], [7.851, 1.449, 12.839], [-0.007, 0.931, 18.3], [0.607, 4.536, 18.16], [6.917, 0.442, 11.631], [9.468, 2.802, 16.557], [0.198, 10.011, 13.389], [7.316, 2.459, 15.876], [5.574, 9.064, 14.653], [0.377, 2.875, 10.669], [3.135, 10.344, 14.255], [7.49, 5.075, 15.336]]}, "run_times": ["melt and quench of 2 cells with the learned potential PET-MAD, 64 runs (167 atoms): 2,151 to 11,276 s each on 4 vCPUs (AMD EPYC, Intel Xeon).", "r²SCAN relaxation, 127 runs (167 atoms): 520 to 3,984 s each on 16 vCPUs (AMD EPYC, Intel Xeon).", "HSE06 single point, 4 runs (167 atoms): 663 to 1,108 s each on 16 vCPUs (AMD EPYC, Intel Xeon)."]}